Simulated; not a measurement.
{"formula": "Ti5Rh6Sn", "space_group": "Immm", "property": "electric field gradients and quadrupole couplings", "method": {"name": "r²SCAN", "program": "dft", "known_error": "In our tests on 74 crystals, none a known magnet or with a U, 83 quadrupole couplings lay typically 10% from the measured ones, but small ones can be far off, and in four salts with nearly degenerate d orbitals Fe's Mössbauer splittings were mostly 1.6 to 3 times too large."}, "notes": ["The gradients are for atoms at rest. Vzz is the tensor's principal value of largest size. A coupling is the size of eQVzz/h, for the isotope's tabulated quadrupole moment Q (Stone, IAEA, INDC(NDS)-0833, 2021). A site's number counts its element's sites in the structure's order.", "Spin–orbit coupling is left out, which can move the gradients at and beside Sn. In our tests it moved some heavy elements' by next to nothing, and Bi's in Bi₂Se₃ by over half.", "The gradients are those of the magnetic state, whose order, uneven filling of the orbitals or slight distortion can give a site a gradient or an asymmetry that the structure's symmetry forbids. Where it makes a site's atoms differ, the largest is given. An NQR line leaves out the hyperfine field of that order, which would split it.", "The remaining notes are on the crystal's structure and ground state.", "r²SCAN can give a metal moments that are too large, or that the real one lacks, and can choose the wrong order."], "caution": "Some of these results are doubtful; see the notes after them.", "structure": {"cell": {"a": 4.186, "b": 6.981, "c": 12.359}, "sites": [["Ti", "2a", 0, 0, 0], ["Ti", "4i", 0, 0, 0.3222], ["Ti", "4j", 0.5, 0, 0.1519], ["Rh", "4h", 0, 0.238, 0.5], ["Rh", "8l", 0, 0.2577, 0.1706], ["Sn", "2d", 0.5, 0, 0.5]], "relaxed_in": "r²SCAN", "starting_structure": "a calculated one from the Alexandria database"}, "values": {"sites": {"Ti1": {"Vzz_1e21_V_per_m2": -1.6, "asymmetry": 0.64, "Vzz_axis": "along a", "isotope": "49Ti", "quadrupole_coupling_size_MHz": 9.55, "highest_NQR_line_MHz": 1.96}, "Ti2": {"Vzz_1e21_V_per_m2": -1.93, "asymmetry": 0.31, "Vzz_axis": "along b", "isotope": "49Ti", "quadrupole_coupling_size_MHz": 11.6, "highest_NQR_line_MHz": 2.45}, "Ti3": {"Vzz_1e21_V_per_m2": 1.28, "asymmetry": 0.74, "Vzz_axis": "along a", "isotope": "49Ti", "quadrupole_coupling_size_MHz": 7.63, "highest_NQR_line_MHz": 1.54}, "Rh1": {"Vzz_1e21_V_per_m2": null}, "Rh2": {"Vzz_1e21_V_per_m2": 3.29, "asymmetry": 0.33}, "Sn": {"Vzz_1e21_V_per_m2": 3.94, "asymmetry": 0.77}}}, "ground_state": {"method": "r²SCAN", "program": "dft", "energy_above_hull_meV_per_atom": 32, "magnetic_order": "antiferromagnetic"}, "notes_on_the_results": {"notes": ["In 10²¹ V/m², Vzz comes out as −0.46 (asymmetry 0.78) at Rh1. That isn't given as a value, since it changes much with the k-points.", "At Rh2 and Sn, a coarser mesh of k-points may change the gradient by up to a quarter, or by 0.04 × 10²¹ V/m² where it is small."]}, "run_times": {"this_property": ["r²SCAN single point with electric field gradients, 2 runs (24 atoms, spin-polarised): 65 s (240 k-points) and 2.1 min (528 k-points) on 16 vCPUs (AMD EPYC)."]}}